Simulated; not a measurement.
{"formula": "BiAlO4", "space_group": "Cmmm", "property": "spin–orbit splittings at the band edges", "method": {"name": "r²SCAN with spin–orbit coupling", "program": "dft", "known_error": "In our tests on 11 semiconductors with no atom heavier than tellurium, r²SCAN's split-off energies were typically 5% under the measured ones (in Carrier and Wei, arXiv:cond-mat/0403409), while its gaps are usually too narrow, and its spin splittings have had only one test against measurement (Sakano et al., arXiv:1205.3005)."}, "notes": ["The bands, and so the gap, were made self-consistent with spin–orbit coupling, with no atom moved.", "The crystal has an inversion, which with time reversal keeps every level twofold, so no band's spins are split."], "caution": "The crystal's structure or ground state is in some doubt; see the notes after the results.", "values": {"r²SCAN_gap_without_the_coupling_eV": 0.44, "r²SCAN_gap_with_the_coupling_eV": 0.49, "valence_top_at": "Γ", "conduction_bottom_at": "Γ", "valence_spin_splitting_meV": 0, "valence_spin_splitting_coefficient_α_eV_Å": 0, "conduction_spin_splitting_meV": 0, "conduction_spin_splitting_coefficient_α_eV_Å": 0}, "structure": {"cell": {"a": 6.465, "b": 6.555, "c": 3.16}, "sites": [["Bi", "2a", 0, 0, 0], ["Al", "2c", 0.5, 0, 0.5], ["O", "4g", 0.3194, 0, 0], ["O", "4j", 0, 0.2118, 0.5]], "relaxed_in": "r²SCAN", "starting_structure": "a calculated one from the Alexandria database"}, "ground_state": {"method": "r²SCAN", "program": "dft", "energy_above_hull_meV_per_atom": 104, "magnetic_order": "none"}, "notes_on_the_results": {"notes": ["Without the coupling, neither edge is a threefold level that lies clear of the other bands, so no split-off energy is given.", "The remaining notes are on the crystal's structure and ground state.", "In r²SCAN, a gap as narrow as this crystal's is often half the real one, or less."]}, "run_times": {"this_property": ["r²SCAN+SOC single point with band energies (6 atoms, 216 k-points, with a search for the band edges over many further k-points): 6 s on 16 vCPUs (AMD EPYC)."]}}